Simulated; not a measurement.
{"formula": "UAs2", "space_group": "P4/nmm", "property": "orbital make-up of the electronic states", "method": {"name": "r²SCAN, with Löwdin's projections of the states", "program": "our DFT code", "known_error": "In our tests on 61 crystals, our DFT code and VASP agreed within 0.05 eV on a centre and 1 point on a share nine times in ten, but another choice of orbitals often changes a share by 10 to 60% of itself, and typically moves a centre by 0.1 eV, or by 0.3 for an early metal's d and 0.7 for a metal's p."}, "notes": ["Our DFT code projects the states on free atoms' orbitals, made orthogonal by Löwdin's method, and our own script averages over energy, so counts and shares are approximate.", "A shell's centre is the mean energy of the middle 80% of its filled states, over all its element's atoms, and its marks are the means around their 10% and 90% points. Its count includes its share of the bonds, so a formally empty shell has one too.", "Energies are from the Fermi level, and states are counted down to −12 eV, or −17 for U 6d, As 4s and As 4p. A shell may have gaps between its marks, so its centre is a mean and needn't be a level. Weight in a distant band can pull a mark far out, and the centre too.", "In reality the 5f states of U are much changed by spin–orbit coupling and by correlation, which are left out, so their figures are only a rough guide.", "Densities of states are of both spins, and are converged to about 5%, except beside narrow peaks and in dips. Those at the Fermi level are averaged over about 0.1 eV, so beside a steep edge they take in its tail.", "The rest of the states lies in shells that aren't named, such as most elements' outer s, or in no orbital, as between the atoms. Most metals' empty p shells aren't projected on, so their neighbours' counts and shares take in part of that weight.", "The d shell of U is wide enough to take in part of the neighbours' states, so its weight in the filled states and at the Fermi level can be too high.", "The remaining notes are on the crystal's structure and ground state.", "A partly filled 5f shell has several states in r²SCAN, and a calculation can end in one that is up to 0.1 eV per atom above the lowest, with another gap and another ranking of the magnetic orders. In our tests, r²SCAN's volumes for metals with moments on uranium ran from 4% too small to 7% too large.", "DFT can miss strong correlation in the 5f bands of uranium, so the real states at the Fermi level may be quite different.", "r²SCAN can give a metal moments that are too large, or that the real one lacks, and can choose the wrong order."], "caution": "The crystal's structure or ground state is in some doubt; see the notes after the results.", "structure": {"origin_choice": 2, "cell": {"a": 3.987, "c": 8.269}, "sites": [["U", "2c", 0.25, 0.25, 0.2823], ["As", "2a", 0.75, 0.25, 0], ["As", "2c", 0.25, 0.25, 0.6387]], "relaxed_in": "r²SCAN", "starting_structure": "a measured one from the Crystallography Open Database"}, "values": {"filled_shells": {"U 6d": {"electrons_per_atom": 2.7, "centre_eV": null, "lower_mark_eV": null, "upper_mark_eV": -1.3}, "U 5f": {"electrons_per_atom": 2.9, "centre_eV": -0.87, "lower_mark_eV": -2.4, "upper_mark_eV": -0.2}, "As 4s": {"electrons_per_atom": 1.5, "centre_eV": -10.51, "lower_mark_eV": -12.3, "upper_mark_eV": -7.2}, "As 4p": {"electrons_per_atom": 3.3, "centre_eV": -2.7, "lower_mark_eV": -5.3, "upper_mark_eV": -1.0}}, "states_at_the_fermi_level_per_eV_per_atom": 0.46, "mean_states_per_eV_per_atom_in_ranges_from_the_fermi_level": {"−1.5 to 0 eV": 0.9, "−0.3 to 0 eV": 0.6, "0 to 0.3 eV": 0.46, "0 to 1.5 eV": 1.35}, "shares_at_the_fermi_level_percent": {"U 5f": 66, "As 4p": 22, "U 6d": 7, "As 4s": 3, "the rest": 1}, "states_at_the_fermi_level_per_eV_per_atom_of_its_element": {"U 6d": 0.1, "U 5f": 0.91, "As 4s": 0.017, "As 4p": 0.15}}, "ground_state": {"method": "r²SCAN", "program": "our DFT code", "energy_above_hull_meV_per_atom": 0, "magnetic_order": "antiferromagnetic"}, "notes_on_the_results": {"notes": ["Part of U 6d lies far down, among the s bands, which pull its lower mark down to −10.5 eV, and can pull its centre too, which comes out at −3.86 eV, so neither is given as a value.", "Within 1.5 eV of the Fermi level the density of states, per eV and atom and averaged over about 0.1 eV, is highest (2.19) at +1.40 eV. Within 1.5 eV of the Fermi level it is lowest (0.41) at +0.05 eV.", "The remaining notes are on the crystal's structure and ground state.", "The ground state's moments on uranium are the spins alone, without the orbital moments that spin–orbit coupling brings. The real moments on uranium, and their order, may be quite different, and in many such metals they vanish.", "In its magnetic order, a distortion strains the crystal by up to 1.4% and shifts atoms by up to 0.05 Å, which is averaged out in the structure that is given."]}, "run_times": {"this_property": ["Our DFT code, r²SCAN single point with density of states (12 atoms, 225 k-points, 1,088-point k-mesh for the density of states, spin-polarised): 1.9 min on 16 vCPUs (AMD EPYC)."]}}